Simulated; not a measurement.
{"formula": "AcO(NO3)", "space_group": "Pmmn", "property": "relaxed structure and formation energy", "method": {"name": "r²SCAN", "program": "dft", "known_error": "On oxides and halides in our tests, it missed measured formation enthalpies by 0.07 eV per atom and volumes by 1% on average."}, "notes": ["A learned potential took the relaxation's first steps, and DFT finished it. No distortion of lower symmetry was looked for, except any that an order of spins or orbitals brings, so the crystal may be unstable against one.", "The values with spin–orbit coupling rest on a further run, with no atom moved. All the others leave it out.", "The hull is built from a list of measured and predicted phases of these elements, in the same method. Most of those were relaxed by a learned potential and then loosely by DFT, which in a few left the potential's cell as it was.", "A label such as O1 counts that element's sites, in the structure's order.", "The formation energy is relative to fcc Ac, N₂ molecules and O₂ molecules.", "Actinium has no stable isotope, so this crystal is radioactive.", "The gap in r²SCAN is typically 20 to 30% too narrow, by our tests."], "structure": {"origin_choice": 2, "cell": {"a": 4.211, "b": 4.837, "c": 8.225}, "sites": [["Ac", "2a", 0.25, 0.25, 0.136], ["N", "2a", 0.25, 0.25, 0.6274], ["O", "2a", 0.25, 0.25, 0.4783], ["O", "2b", 0.25, 0.75, 0.0267], ["O", "4e", 0.25, 0.0269, 0.706]], "relaxed_in": "r²SCAN", "before_relaxation": {"source": "a calculated one, made by putting other elements into a structure from the Materials Project or the Crystallography Open Database and relaxing it with the learned potential PET-OMat", "space_group": "Pmmn", "origin_choice": 2, "cell": {"a": 4.221, "b": 4.859, "c": 8.368}, "sites": [["Ac", "2a", 0.25, 0.25, 0.1348], ["N", "2a", 0.25, 0.25, 0.6271], ["O", "2a", 0.25, 0.25, 0.479], ["O", "2b", 0.25, 0.75, 0.0252], ["O", "4e", 0.25, 0.0252, 0.7058]]}}, "values": {"formation_energy_eV_per_atom": -1.806, "energy_above_hull_meV_per_atom": 0, "cohesive_energy_eV_per_atom": 5.09, "band_gap_eV": 2.85, "gap_is_direct": false, "least_direct_gap_eV": 2.88, "density_g_per_cm3": 6.05, "volume_Å3_per_atom": 13.96, "magnetic_order": "none", "formation_energy_with_spin_orbit_eV_per_atom": -1.803, "band_gap_with_spin_orbit_eV": 2.84, "least_direct_gap_with_spin_orbit_eV": 2.86, "dimensions_of_bonding": 3, "is_polar": false, "nearest_neighbours_Å": {"N–O": 1.23, "Ac–O": 2.49}, "neighbours": {"Ac": "9 O at 2.49 to 2.82 Å [2 more O at 3.70 Å]", "N": "3 O (1 at 1.23 and 2 at 1.26 Å)", "O1": "1 N at 1.23 Å and 1 Ac at 2.82 Å", "O2": "4 Ac (2 at 2.49 and 2 at 2.58 Å)", "O3": "1 N at 1.26 Å and 2 Ac at 2.81 Å"}, "shortest_distances_of_other_pairs_Å": {"Ac–Ac": 3.91}, "lowest_mixture_of_other_formulas": [{"formula": "Ac(NO3)3", "space_group": "P2_1/c", "share_of_atoms": 0.722, "formation_energy_eV_per_atom": -1.057, "structure_is_by_analogy": true}, {"formula": "Ac2O3", "space_group": "P-3m1", "share_of_atoms": 0.278, "formation_energy_eV_per_atom": -3.6, "structure_is_from": "the Materials Project"}], "energy_above_that_mixture_meV_per_atom": -43}, "notes_on_the_results": {"notes": ["Through its 9 O, Ac shares faces with 2 Ac, edges with 4 Ac, and corners with 2 Ac and 5 N. Through its 3 O, N shares corners with 5 Ac.", "Another structure of this formula, one from OQMD in space group P2_1/m, lies 17 meV per atom above the crystal.", "The relaxed crystal is itself among the listed phases, one built by analogy with a form of LaNO₄.", "No moments survive from a start with parallel spins.", "The band gap is indirect, from the zone-boundary point k = (0, 0, 0.5) to Γ. The least direct gap lies at the zone-boundary point k = (0, 0, 0.5). Here k is in the reciprocal axes of the conventional cell."]}, "run_times": {"relaxation_and_ground_state": ["r²SCAN single point, 3 runs (12 atoms): from 5 s (36 k-points) to 70 s (72 k-points, spin-polarised) on 4 vCPUs, summing to 90 s.", "r²SCAN relaxation (12 atoms, 72 k-points, 12 steps): 2.8 min on 4 vCPUs (Intel Xeon Platinum 8175M).", "r²SCAN single point with band energies, 2 runs (12 atoms, 72 k-points): 8 s (bands at 8 k-points) and 18 s (bands at 88 k-points) on 4 vCPUs (Intel Xeon).", "r²SCAN+SOC single point with band energies (12 atoms, 36 k-points, bands at 14 k-points): 1.7 min on 4 vCPUs (Intel Xeon Platinum 8488C).", "Together these used 26 vCPU-minutes."]}}